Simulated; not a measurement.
{"formula": "RbAlSiO4", "space_group": "Pna2_1", "property": "point defect", "of": {"defect": "interstitial Si"}, "method": {"name": "r²SCAN supercell at one k-point, searched from several starting structures in PBEsol, corrected for its size, and set against HSE06's band edges", "program": "VASP 6.6.1, with our DFT code for the band edges and the permittivity, and pydefect 0.10.1 for the correction"}, "notes": ["Charges from +4 to 0 were calculated, in a supercell of 56 atoms whose images lie 10.2 Å apart. There, at one mean-value k-point, away from Γ, VASP relaxed 17 defect structures with PBEsol, and then, with r²SCAN, the best at each charge that the defect held. A relaxation stops, often at its first step in the second functional, once it is predicted to gain under 4 meV more in the first or 8 meV in the second, and that gain is counted. One that runs out of steps may have up to 50 meV left. The size correction (after Kumagai and Oba) uses a static permittivity of 6.5 to 7.7 by axis.", "Each charge's spin was chosen at a k-point that splits degenerate levels, and in PBEsol unless another came close there, so a higher one may be the true one. Only its likeliest places were calculated, so a lower one may have been missed. Only the nearest neighbours are listed, so longer bonds may be left out.", "The remaining notes are on the crystal's structure and ground state.", "The gap in r²SCAN is typically 20 to 30% too narrow, by our tests."], "caution": "Some of these results are doubtful; see the notes after them.", "values": {"stable_charges": null, "transition_levels": null, "formation_energy_with_fermi_level_at_valence_band_top_eV": null, "formation_energy_with_fermi_level_in_mid_gap_eV": null}, "structure": {"cell": {"a": 8.756, "b": 9.209, "c": 5.324}, "sites": [["Rb", "4a", 0.0011, 0.2065, 0], ["Al", "4a", 0.1875, 0.5832, 0.0196], ["Si", "4a", 0.1934, 0.416, 0.52], ["O", "4a", 0.0097, 0.415, 0.5184], ["O", "4a", 0.2423, 0.9595, 0.743], ["O", "4a", 0.2429, 0.0337, 0.2237], ["O", "4a", 0.2476, 0.7564, 0.1024]], "relaxed_in": "r²SCAN", "starting_structure": "a calculated one from the Materials Project"}, "ground_state": {"method": "r²SCAN", "program": "our DFT code", "energy_above_hull_meV_per_atom": 0, "magnetic_order": "none"}, "notes_on_the_results": {"notes": ["The band edges are HSE06's, by our DFT code, 6.3 eV apart. Aligned by the mean electrostatic potential, HSE06's valence-band top lies 0.83 eV below r²SCAN's, and its conduction-band bottom 0.22 eV above r²SCAN's, whose gap is 5.20 eV with the supercell's settings. Unless it is said below, a deep level stays put while those edges move, so its depth changes by that edge's shift.", "The defect's levels aren't settled, since at a charge of +4 and +2 the whole cell rearranged. Started from the same rearrangement, the perfect supercell gains nothing that matters in PBEsol, so the rearrangement is the defect's own, and reaches too far for this cell.", "The study goes on without counting those runs of the defect, so none of the numbers below is settled. That leaves no calculated state at a charge of +2, though one there may be stable. It may lie far lower, so any formation energy below may be far too high, and any charge beyond those that were calculated is a guess. As the Fermi level rises through the gap, the defect's charge goes from +4 to +3, then +1, then 0. (+4/+3) lies 0.07 eV above the valence-band top and 6.18 eV below the conduction-band bottom. (+3/+1) isn't settled: at a charge of +2, a state that holds its electron may be missing. Whatever that state's energy, the charges +3 and +1 cross 1.01 eV above the valence-band top and 5.24 eV below the conduction-band bottom. The charge of +1 may not be stable at all, since the state at a charge of +2 may lie lower. (+1/0) lies 5.07 eV above the valence-band top and 1.18 eV below the conduction-band bottom.", "At a charge of +1, with one unpaired electron and 52% of the atoms' spin on one Si, it has 2 O at 1.88 Å, and one Rb atom has moved 0.9 Å away from it. At a charge of +3, with one unpaired electron and 62% of the atoms' spin on one Si and one Rb, it has 3 O at 1.73 Å, and one Rb atom has moved 1.1 Å away from it. At a charge of +4, it has 3 O at 1.62 Å, and 2 Rb atoms have moved 0.8 Å away from it. At a charge of 0, it has 2 O at 2.02 to 2.05 Å, and one Rb atom has moved 1.3 Å away from it.", "Formation energy, not settled: 3.49 eV with the Fermi level in mid-gap (−1.73 eV at the valence-band top and 5.44 eV at the conduction-band bottom), under the conditions of growth that favour the defect most, with a chemical potential, counted from the element at 0 K, of 0.00 eV for Si, in equilibrium with elemental Si. Under the conditions that favour it least, it costs 7.83 eV more. Where the energy is below zero, the defect would form until it had moved the Fermi level.", "At a charge of 0 the defect can capture a hole from the valence-band top, which frees 5.07 eV. Its luminescence isn't settled, since its levels aren't, so these numbers are only for information. The atoms then move, by 6.3 amu^½ Å in mass-weighted distance, and give 1.24 eV to phonons, so the emission peaks at 3.84 eV. Of that relaxation, 0.51 eV is the correction for the cell's size, mostly for the ions' polarisation beyond it. The motion and its forces are only those within the cell. By the forces that set off that motion, the phonons' mean energy is 57 meV, and so the Huang–Rhys factor is 22. That makes the band 0.62 eV wide at half its height in the cold, and 0.70 eV at 300 K. The two states' parabolas cross 3.0 eV up, which is the classical barrier to capture without light. Any error in HSE06's gap passes into these energies.", "At a charge of +4, +2 and 0 at least one starting structure didn't settle, or rearranged the whole cell, and is left out. No run was made at a negative charge, since the search stops where PBEsol shows no level of the defect's own for more electrons, so such a state isn't ruled out. That near the valence-band top, and at so high a charge, (+4/+3) may not lie in the gap at all, given the error of the correction for the cell's size.", "These further numbers aren't settled. States at a charge of +4 and +2 aren't counted, since the whole cell rearranged. If they are counted, then by r²SCAN's own states, at +4, +3, +2, +1 and 0, (+3/+2) lies 0.93 eV inside the valence band, (+4/+2) lies 1.85 eV above the valence-band top and (+2/+1) lies 2.95 eV above the valence-band top."], "on_the_method": {"known_error": "This sort of defect wasn't checked systematically, but donors' levels deeper than 0.1 eV were 0.4 eV from measured ones on average, and anion vacancies' 0.6 eV; formation energies were 0.5 eV off for Schottky and Frenkel pairs, nearly all in halides, and a like calculation of neutral oxygen vacancies was 0.8 eV off."}}, "run_times": {"this_property": ["Our DFT code, r²SCAN single point (28 atoms, 24 k-points): 16 s on 4 vCPUs (AMD EPYC).", "Our DFT code, HSE06 single point with band energies (28 atoms, 18 k-points, bands at 1 k-point): 2.0 min on 16 vCPUs (AMD EPYC).", "Our DFT code, r²SCAN single point with band energies (28 atoms, 54 k-points, bands at 4 k-points): 26 s on 4 vCPUs (AMD EPYC).", "Our DFT code, r²SCAN DFPT Γ-point phonons, permittivity and Born charges with their ground state (28 atoms, 24 k-points, further k-points of its own for the field's response): 70 s on 16 vCPUs (AMD EPYC).", "pydefect, finite-size charge corrections, 22 runs: 2 to 4 s each on 4 vCPUs (Intel Xeon), summing to 46 s.", "Its runs, timed or not, include those on the perfect crystal, and any on an element, but not those behind its hull of competing phases."]}}